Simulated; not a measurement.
{"property": "charge levels of a point defect", "host": "SiGe, ordered as zinc blende (the real alloy is random)", "formula": "SiGe", "space_group": "F-43m", "defect": "a vacancy of Si", "symbol": "v_Si", "method": "The defects' values and the gaps are calculated by DFT, and not measured. The main ones are the hybrid HSE06's, with r²SCAN's beside them where those were obtained. The program is the DFT code (and for some runs version 0.2.0), a plane-wave PAW code, at 420 eV, with one mean-value k-point in each supercell. In every functional the cell is held at r²SCAN's lattice, and the host's sites and the distances between them are r²SCAN's. At each charge r²SCAN relaxed many starts in the small cell (sites, bonds made or broken, spins and random moves), and the best of those in the main cell. HSE06 then relaxed the best few at the charges that might be stable, with further starts where a carrier might settle on one atom. In the main cell the lowest states' energies add r²SCAN's change from that k-point to a 2×2×2 mesh. Charged cells have Kumagai and Oba's correction (Phys. Rev. B 89, 195205), by our own code, with the static permittivity. Band edges are the perfect crystal's in the same functional, a hybrid's from a coarse mesh plus r²SCAN's change to a fine one, and they aren't shifted to the measured gap. As a check of the size, r²SCAN's lowest structures were relaxed again in the large cell. There is no spin–orbit coupling, dispersion term or vibrational energy. Each run's spin is collinear and fixed. Open shells with no net spin were tried only on dangling bonds in a covalent crystal, or where some moments had turned over by themselves. Holes on separate anions were mostly tried only with parallel spins, so their net spin is undecided.", "known_error": "Against 60 measured levels of pairs, most of them in Si and none a deep one in an oxide, this method's HSE06 missed by 0.09 eV on average and by at most 0.42, so close levels or spins may be in the wrong order, and 14 of the 60 came out metastable or at or beyond a band's edge. Against 18 measured binding energies HSE06 missed by 0.21 eV on average and by at most 0.74, nearly always binding too strongly. Other functionals' values weren't checked against measurements. Levels in wide-gap oxides and nitrides are probably less sure, since they move with the share of exact exchange. The large cell moved about 95% of r²SCAN's levels and bindings by 0.09 eV or less, though it tends to move a layered host's further. Searching 61 defects again, with three times the random moves, found a lower state in HSE06 for 5 of them, by 0.2 to 0.5 eV, and at 7 of 183 stable charges.", "definitions": "Each charge has the lowest sites, shape and spin that were found for it, so a level may join states on unlike sites. Levels are thermodynamic. Stable charges, structures and unlabelled values are HSE06's. A level at or just beyond an edge is of a localised state, and may lie inside the real gap, above all where HSE06's is too narrow. Another functional's values are for the same charges, from its own valence band, and may lie outside its own gap. They're left out where no such state was obtained in it, or its lowest isn't counted. A state isn't counted if a carrier has over 30% of its weight spread on the far half of the atoms, so shallow, hydrogen-like levels are missing, and such a donor or acceptor shows as charged across the gap. Nor is one in which the host breaks down at an extreme charge, by joining its anions with more holes than the parts bring or by further atoms leaving their sites, though most that have a milder charge's shape do count, as do most pairs with v_O at +2. Such states weren't searched in full. A state's energy is its cell's less the perfect cell's, with its electrons exchanged at the valence band's top and no reservoir for its atoms. Its nearest atoms are in Å from its middle. An atom's moment is the spin in its share of the cell, which can be a neighbour's dangling bond's. A small v is a vacancy.", "notes_with_values_in_HSE06_unless_they_name_another_method": ["Some of these results are doubtful; see the notes after them."], "band_gap_eV": {"HSE06": 1.1, "r2SCAN": 0.77}, "stable_charges_in_HSE06": [1, 0, -1, -2, -3], "charge_transition_levels": [{"transition": "(+1/0)", "above_valence_band_eV": {"HSE06": 0.14, "r2SCAN": 0.04, "r2SCAN_in_the_large_cell": 0.07}, "below_conduction_band_in_HSE06_eV": 0.96}, {"transition": "(0/-1)", "above_valence_band_eV": {"HSE06": 0.37, "r2SCAN": 0.22, "r2SCAN_in_the_large_cell": 0.24}, "below_conduction_band_in_HSE06_eV": 0.73}, {"transition": "(-1/-2)", "above_valence_band_eV": {"HSE06": 0.86, "r2SCAN": 0.65, "r2SCAN_in_the_large_cell": 0.63}, "below_conduction_band_in_HSE06_eV": 0.24}, {"transition": "(-2/-3)", "above_valence_band_eV": {"HSE06": 1.04, "r2SCAN": 0.86, "r2SCAN_in_the_large_cell": 0.86}, "below_conduction_band_in_HSE06_eV": 0.06}], "levels_at_or_just_beyond_an_edge_in_HSE06": [{"transition": "(+2/+1)", "above_valence_band_eV": {"HSE06": -0.06, "r2SCAN": -0.26, "r2SCAN_in_the_large_cell": -0.21}, "below_conduction_band_in_HSE06_eV": 1.16}], "states": [{"method": "HSE06, with r²SCAN's change to the finer mesh in its energy", "charge": 2, "stable_for_fermi_levels_eV": null, "net_spin_μB": 0, "structure": "A 4-fold site of Si is empty.", "energy_eV": {"HSE06": 639.747}, "of_which_Kumagai_Oba_correction_eV": 0.194}, {"method": "HSE06, with r²SCAN's change to the finer mesh in its energy", "charge": 1, "stable_for_fermi_levels_eV": [0.0, 0.14], "net_spin_μB": 1, "structure": "A 4-fold site of Si is empty. Its largest moments, in μB, are 0.48 on Ge.", "energy_eV": {"HSE06": 639.686}, "of_which_Kumagai_Oba_correction_eV": 0.011, "nearest_atoms": ["Ge -1.34 -1.28 -1.34", "Ge 1.28 1.34 -1.34", "Ge -1.34 1.34 1.28", "Ge 1.35 -1.35 1.35"]}, {"method": "HSE06, with r²SCAN's change to the finer mesh in its energy", "charge": 0, "stable_for_fermi_levels_eV": [0.14, 0.37], "net_spin_μB": 0, "structure": "A 4-fold site of Si is empty.", "energy_eV": {"HSE06": 639.821}, "of_which_Kumagai_Oba_correction_eV": 0, "nearest_atoms": ["Ge 1.41 -1.10 1.10", "Ge -1.41 -1.12 -1.17", "Ge -1.42 1.17 1.12", "Ge 1.43 1.17 -1.16"], "next_state_found": {"method": "HSE06, with r²SCAN's change to the finer mesh in its energy", "higher_by_eV": {"HSE06": 0.02}, "net_spin_μB": 2, "structure": "A 4-fold site of Si is empty. Its largest moments, in μB, are 0.46 on Ge, 0.38 on Ge and 0.26 on Ge."}}, {"method": "HSE06, with r²SCAN's change to the finer mesh in its energy", "charge": -1, "stable_for_fermi_levels_eV": [0.37, 0.86], "net_spin_μB": 3, "structure": "A 4-fold site of Si is empty. Its largest moments, in μB, are 0.39 on Ge, 0.37 on Ge, 0.37 on Ge and 0.37 on Ge.", "energy_eV": {"HSE06": 640.189}, "of_which_Kumagai_Oba_correction_eV": 0.146, "nearest_atoms": ["Ge -1.26 1.26 1.27", "Ge 1.27 1.26 -1.26", "Ge -1.26 -1.27 -1.26", "Ge 1.27 -1.27 1.27"], "next_state_found": {"method": "HSE06, with r²SCAN's change to the finer mesh in its energy", "higher_by_eV": {"HSE06": 0.13}, "net_spin_μB": 1, "structure": "A 4-fold site of Si is empty. Its largest moments, in μB, are 0.36 on Ge, 0.36 on Ge and -0.32 on Ge. With opposed moments it may be a broken-symmetry stand-in, in which case the true spin state and the gaps to other spins may differ."}}, {"method": "HSE06, with r²SCAN's change to the finer mesh in its energy", "charge": -2, "stable_for_fermi_levels_eV": [0.86, 1.04], "net_spin_μB": 2, "structure": "A 4-fold site of Si is empty. Its largest moments, in μB, are 0.32 on Ge, 0.31 on Ge and 0.29 on Ge.", "energy_eV": {"HSE06": 641.048}, "of_which_Kumagai_Oba_correction_eV": 0.463, "nearest_atoms": ["Ge 1.17 -1.17 1.16", "Ge -1.24 1.24 1.18", "Ge 1.20 1.26 -1.25", "Ge -1.26 -1.21 -1.25"], "next_state_found": {"method": "HSE06, with r²SCAN's change to the finer mesh in its energy", "higher_by_eV": {"HSE06": 0.01}, "net_spin_μB": 0, "structure": "A 4-fold site of Si is empty."}}, {"method": "HSE06, with r²SCAN's change to the finer mesh in its energy", "charge": -3, "stable_for_fermi_levels_eV": [1.04, 1.1], "net_spin_μB": 1, "structure": "A 4-fold site of Si is empty. Its largest moments, in μB, are 0.21 on Ge and 0.20 on Ge.", "energy_eV": {"HSE06": 642.087}, "of_which_Kumagai_Oba_correction_eV": 0.943, "nearest_atoms": ["Ge 1.15 -1.14 1.14", "Ge 1.19 1.16 -1.16", "Ge -1.27 -1.15 -1.13", "Ge -1.27 1.14 1.16"]}, {"method": "HSE06, with r²SCAN's change to the finer mesh in its energy", "charge": -4, "stable_for_fermi_levels_eV": null, "net_spin_μB": 0, "structure": "A 4-fold site of Si is empty.", "energy_eV": {"HSE06": 643.341}, "of_which_Kumagai_Oba_correction_eV": 1.586}], "search": {"charges_tried": [-6, -5, -4, -3, -2, -1, 0, 1, 2, 3, 4], "r2SCAN_relaxations_in_the_small_cell": 546, "r2SCAN_relaxations_in_the_main_cell": 70, "HSE06_relaxations": 15}, "host_crystal": {"lattice": "relaxed in r²SCAN", "primitive_cell_Å": ["2.7725 -2.7725 0.0000", "-2.7725 0.0000 -2.7724", "2.7725 2.7725 0.0000"], "atoms_Å": ["Ge 2.7725 2.7725 0.0000", "Si 1.3863 -1.3863 -1.3862"], "static_permittivity_in_r2SCAN_xx_yy_zz": [13.0, 13.0, 13.0], "supercells": {"small": {"atoms": 64, "nearest_image_Å": 11.1}, "main": {"atoms": 216, "nearest_image_Å": 16.6, "matrix": [[3, 6, 3], [3, 0, 3], [3, 0, -3]], "k_point": [0.23, -0.23, -0.25]}, "large": {"atoms": 512, "nearest_image_Å": 22.2}}}, "notes_on_the_results": {"notes_with_values_in_HSE06_unless_they_name_another_method": ["v_Si(0) has another spin within 0.1 eV, so its spin is undecided.", "v_Si(-2) has another spin within 0.1 eV, so its spin is undecided."]}, "run_times": ["search of many r²SCAN relaxations, four at a time, in the small cell, 11 runs (63 atoms): 452 to 1,921 s each on 16 vCPUs (AMD EPYC).", "r²SCAN relaxation, in the main cell, 71 runs: 5 to 14 s each on one H100.", "HSE06 band edges, in the primitive cell (2 atoms): 12 s on 32 vCPUs (AMD EPYC).", "r²SCAN band edges, in the primitive cell, 2 runs (2 atoms): 7 to 19 s each on 32 vCPUs (AMD EPYC).", "HSE06 relaxation, in the main cell, 16 runs: 10 to 39 s each on one H100.", "r²SCAN single point, in the main cell on 2×2×2 k-points, 25 runs: 7 to 18 s each on one H100.", "r²SCAN single point, in the main cell, 12 runs: 4 to 9 s each on one H100.", "r²SCAN relaxation, in the large cell, 8 runs: 13 to 35 s each on one H100."]}